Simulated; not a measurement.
{"series": "Exchange of hydroxide, oxide or water for C₂H₆O₂, to give M(VI) with 1 × ethylene glycol, at a net charge of 0", "what_changes": "the element M", "about": "These values are gathered from the members' own records, and the series may have further members that aren't given here. A pair of members is compared in the methods that have both. The methods disagree on it if two put it in opposite orders, each by more than any stated margin, and it's otherwise too close to tell if one is within that margin. Signs are counted likewise. A percentage is null where the mean size is within the margin. Agreement between methods doesn't show that they're right.", "quantities": [{"quantity": "log₁₀ K of exchange, with 12 outer waters", "methods_and_checks": ["Single points in def2-TZVPD and SMD water, with any CCSD(T) in a local approximation (DLPNO) and near its basis limit, on B3LYP-D4's structures and vibrations of the lowest forms that a learned potential proposed, at 25 °C. Any CCSD(T) has ωB97M-V's outer waters. All methods share their arrangements, which scatter by about 6 kJ/mol a solute, so small differences between members may be chance. We found too few measured constants of this sort to check it. As a rough guide, this is the check of our binding constants. Against 553 binding constants that were measured, or follow from measured constants, ωB97M-V's values with 12 outer waters were 2.5 powers of ten off on average (50% of their mean size), with a mean error of +1.8.", "The local approximation can err more for a metal's oxo ions than for other species. On seven such reactions it was within 0.04 eV of canonical CCSD(T) for four, and off by 1.0, 2.2 and 2.3 powers of ten for the rest, the last being for HMnO₄'s pKa with no outer waters, which it puts at −2.0 against the canonical −4.3 (about 50% off)."], "members": [{"member": "Mo", "note": "[MoO₂(OH)₂(H₂O)] + C₂H₆O₂ ⇌ [MoO₂(C₂H₅O₂)(OH)(H₂O)] + H₂O.", "ωB97M-V": 5.6, "PBE0-D3(BJ)": 4.9, "r²SCAN-D4": 6.1, "CCSD(T)": 7.1}, {"member": "W", "note": "[WO₂(OH)₂(H₂O)₂] + C₂H₆O₂ ⇌ [WO₂(C₂H₅O₂)(OH)(H₂O)] + 2 H₂O.", "ωB97M-V": 5.3, "PBE0-D3(BJ)": 6.0, "r²SCAN-D4": 5.5, "CCSD(T)": 6.0}], "agreement": {"margin": 0.5, "all methods": {"on_each_member's_sign": {"agree": 2, "disagree": 0}, "on_each_pair's_order": {"agree": 0, "disagree": 1}}, "PBE0-D3(BJ) against ωB97M-V": {"on_each_member's_sign": {"agree": 2, "disagree": 0}, "on_each_pair's_order": {"agree": 0, "disagree": 0, "too_close_to_tell": 1}, "mean_difference": 0.0, "mean_absolute_difference_as_percent_of_the_mean_size": 12.8, "mean_absolute_difference_in_changes_between_members_as_percent_of_their_mean_size": null}, "r²SCAN-D4 against ωB97M-V": {"on_each_member's_sign": {"agree": 2, "disagree": 0}, "on_each_pair's_order": {"agree": 0, "disagree": 0, "too_close_to_tell": 1}, "mean_difference": 0.35, "mean_absolute_difference_as_percent_of_the_mean_size": 6.4, "mean_absolute_difference_in_changes_between_members_as_percent_of_their_mean_size": null}, "CCSD(T) against ωB97M-V": {"on_each_member's_sign": {"agree": 2, "disagree": 0}, "on_each_pair's_order": {"agree": 0, "disagree": 0, "too_close_to_tell": 1}, "mean_difference": 1.1, "mean_absolute_difference_as_percent_of_the_mean_size": 20.2, "mean_absolute_difference_in_changes_between_members_as_percent_of_their_mean_size": null}}}, {"quantity": "log₁₀ K of exchange, with no outer waters", "methods_and_checks": ["Single points in def2-TZVPD and SMD water, with any CCSD(T) in a local approximation (DLPNO) and near its basis limit, on B3LYP-D4's structures and vibrations of the lowest forms that a learned potential proposed, at 25 °C. Each species' form was chosen by ωB97M-V, allowing for outer waters, and so needn't be its lowest without them, or in another method. We found too few measured constants of this sort to check it. As a rough guide, this is the check of our binding constants. Against 553 binding constants that were measured, or follow from measured constants, ωB97M-V's values with no outer waters were 9.3 powers of ten off on average (185% of their mean size), with a mean error of +9.3.", "The local approximation can err more for a metal's oxo ions than for other species. On seven such reactions it was within 0.04 eV of canonical CCSD(T) for four, and off by 1.0, 2.2 and 2.3 powers of ten for the rest, the last being for HMnO₄'s pKa with no outer waters, which it puts at −2.0 against the canonical −4.3 (about 50% off)."], "members": [{"member": "Mo", "note": "[MoO₂(OH)₂(H₂O)] + C₂H₆O₂ ⇌ [MoO₂(C₂H₅O₂)(OH)(H₂O)] + H₂O.", "ωB97M-V": 1.5, "PBE0-D3(BJ)": 1.1, "r²SCAN-D4": 2.3, "LC-ωPBE-D3(BJ)": 1.8, "CCSD(T)": 3.0}, {"member": "W", "note": "[WO₂(OH)₂(H₂O)₂] + C₂H₆O₂ ⇌ [WO₂(C₂H₅O₂)(OH)(H₂O)] + 2 H₂O.", "ωB97M-V": 3.2, "PBE0-D3(BJ)": 3.3, "r²SCAN-D4": 3.0, "LC-ωPBE-D3(BJ)": 3.8, "CCSD(T)": 3.9}], "agreement": {"margin": 0.5, "all methods": {"on_each_member's_sign": {"agree": 2, "disagree": 0}, "on_each_pair's_order": {"agree": 1, "disagree": 0}}, "PBE0-D3(BJ) against ωB97M-V": {"on_each_member's_sign": {"agree": 2, "disagree": 0}, "on_each_pair's_order": {"agree": 1, "disagree": 0}, "mean_difference": -0.15, "mean_absolute_difference_as_percent_of_the_mean_size": 10.6, "mean_absolute_difference_in_changes_between_members_as_percent_of_their_mean_size": 29.4}, "r²SCAN-D4 against ωB97M-V": {"on_each_member's_sign": {"agree": 2, "disagree": 0}, "on_each_pair's_order": {"agree": 1, "disagree": 0}, "mean_difference": 0.3, "mean_absolute_difference_as_percent_of_the_mean_size": 21.3, "mean_absolute_difference_in_changes_between_members_as_percent_of_their_mean_size": 58.8}, "LC-ωPBE-D3(BJ) against ωB97M-V": {"on_each_member's_sign": {"agree": 2, "disagree": 0}, "on_each_pair's_order": {"agree": 1, "disagree": 0}, "mean_difference": 0.45, "mean_absolute_difference_as_percent_of_the_mean_size": 19.1, "mean_absolute_difference_in_changes_between_members_as_percent_of_their_mean_size": 17.6}, "CCSD(T) against ωB97M-V": {"on_each_member's_sign": {"agree": 2, "disagree": 0}, "on_each_pair's_order": {"agree": 1, "disagree": 0}, "mean_difference": 1.1, "mean_absolute_difference_as_percent_of_the_mean_size": 46.8, "mean_absolute_difference_in_changes_between_members_as_percent_of_their_mean_size": 47.1}}}, {"quantity": "the product's shortest bond from the centre to that ligand, in Å", "methods_and_checks": ["B3LYP-D4 in C-PCM water, with no outer waters. Each species' form was chosen by ωB97M-V, allowing for outer waters, and so needn't be its lowest without them, or in another method."], "members": [{"member": "Mo", "note": "In [MoO₂(C₂H₅O₂)(OH)(H₂O)].", "B3LYP-D4": 1.924}, {"member": "W", "note": "In [WO₂(C₂H₅O₂)(OH)(H₂O)].", "B3LYP-D4": 1.936}]}]}